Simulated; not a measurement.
{"material": "amorphous Al₀.₉Ga₀.₁O₁.₅ on GaN", "family": "amorphous insulators on GaN and silicon carbide", "design": {"channel": "GaN", "host": "Al", "guest": "Ga", "share": 0.1, "nitrogen": 0}, "what": "one periodic stack of amorphous Al₀.₉Ga₀.₁O₁.₅ and GaN(0001), with two interfaces", "formula": "Al47Ga125H18N120O87", "method": "Quenched from the melt with the learned potential PET-MAD, and partly relaxed in r²SCAN with the channel's inner planes held. The barriers use this stack's line-up, HSE06 edges for the channel, and dielectric-dependent PBE0 edges for the vibrating glass. The channel is two mirrored halves, whose backs are capped with hydrogen and face each other across a gap.", "check_against_measurements": {"summary": "Barriers for holes were compared with 18 photoemission values from three groups, mostly of simple oxides on GaN. A change of insulator within one group's values was 0.63 eV off, against 1.03 eV for predicting no change, but among the metal oxides alone it was hardly better than predicting no change. Barriers for electrons failed the same check (1.6 eV off, no better than no change), and oxynitrides, the interface's own dipole and the other properties are unchecked.", "properties": {"barrier for holes": {"bar": "missed, with an error in a change of 0.63 eV, where 0.5 was allowed and predicting no change gives 1.03", "least_change_taken_as_resolved": "0.65 eV"}}, "failed": {"barrier for electrons": "an error in a change of 1.63 eV, against a bar of 0.50 and 1.60 for predicting no change"}}, "known_limit": "Against 12 measured cases on GaN and SiC, ten of this method's conduction edges were within about 0.8 eV, as often high as low. MgO's was about 3 eV too low, and that of an oxide of Al and Ti 1.5 eV too high. So a change in the barrier for electrons between insulators was no better than predicting none.", "caveats": ["By our own rule, a cell is partly crystallised if its cations' strongest Bragg peak is over half a perfect crystal's. Glassy ones have 0.15 to 0.4 of it, and some lie between.", "The hybrid's gaps of these glasses can miss those of real films by about 2 eV either way. Silica's is 9.9 eV against a measured 8.9 (Afanas'ev and Stesmans, 2000), and MgO's barriers on GaN are 2.3 eV for holes and 0.1 for electrons, against a measured 1.2 and 2.8 (Supardan and colleagues, 2019)."], "against_photoemission": "This very pair wasn't compared. In the check's Al₂O₃ on GaN, the insulator's conduction edge over the channel's valence edge is 0.13 eV above the median of 3 series of measurements (whose values span 0.8 eV), and the barrier for holes is within 0.1 eV of the median of 2 series of measurements (whose values span 0.8 eV). This design may miss by another amount.", "quench_ps": 13.8, "partly_crystallised": false, "strongest_bragg_peak_of_the_cations": 0.294, "barriers_ev": {"electrons": 2.425, "holes": 1.218}, "r2scan_gap_at_one_k_point_ev": 1.895, "largest_force_left_ev_angstrom": 0.098, "structure_from_learned_potential": {"lattice_angstrom": [[9.567, 5.524, 0.0], [-9.567, 5.524, 0.0], [0.0, 0.0, 45.942]], "sites_fractional": [["Ga", 0.9958, 0.4999, 0.6117], ["Ga", 0.1673, 0.8324, 0.6096], ["Ga", 0.0027, 0.0002, 0.607], ["Ga", 0.1644, 0.3275, 0.6107], ["Ga", 0.328, 0.6658, 0.6129], ["Ga", 0.3357, 0.1693, 0.6093], ["Ga", 0.4998, 0.5025, 0.6095], ["Ga", 0.6647, 0.8349, 0.6103], ["Ga", 0.4998, 0.0004, 0.6114], ["Ga", 0.6691, 0.3336, 0.608], ["Ga", 0.8342, 0.6719, 0.6075], ["Ga", 0.8307, 0.1706, 0.6159], ["N", 0.1638, 0.6634, 0.5968], ["N", 0.3326, 0.0002, 0.5969], ["N", 0.1695, 0.1683, 0.5947], ["N", 0.33, 0.4998, 0.5982], ["N", 0.4946, 0.8297, 0.5974], ["N", 0.5022, 0.3363, 0.5961], ["N", 0.6653, 0.6688, 0.5956], ["N", 0.8337, 0.0053, 0.5984], ["N", 0.6688, 0.1665, 0.5964], ["N", 0.8337, 0.5031, 0.5961], ["N", 0.0023, 0.8324, 0.5943], ["N", 0.9977, 0.3329, 0.5989], ["Ga", 0.1665, 0.6658, 0.5545], ["Ga", 0.3335, 0.0, 0.5543], ["Ga", 0.1677, 0.1675, 0.5532], ["Ga", 0.3325, 0.5003, 0.5548], ["Ga", 0.4986, 0.8324, 0.5548], ["Ga", 0.5002, 0.3337, 0.5537], ["Ga", 0.6663, 0.6671, 0.5536], ["Ga", 0.8328, 0.0017, 0.555], ["Ga", 0.6676, 0.1659, 0.5544], ["Ga", 0.8339, 0.5004, 0.5537], ["Ga", 0.0008, 0.8332, 0.5529], ["Ga", 0.9987, 0.3324, 0.5554], ["N", 0.0, 0.5, 0.5403], ["N", 0.1667, 0.8333, 0.5403], ["N", 0.0, 0.0, 0.5403], ["N", 0.1667, 0.3333, 0.5403], ["N", 0.3333, 0.6667, 0.5403], ["N", 0.3333, 0.1667, 0.5403], ["N", 0.5, 0.5, 0.5403], ["N", 0.6667, 0.8333, 0.5403], ["N", 0.5, 0.0, 0.5403], ["N", 0.6667, 0.3333, 0.5403], ["N", 0.8333, 0.6667, 0.5403], ["N", 0.8333, 0.1667, 0.5403], ["Ga", 0.0, 0.5, 0.4977], ["Ga", 0.1667, 0.8333, 0.4977], ["Ga", 0.0, 0.0, 0.4977], ["Ga", 0.1667, 0.3333, 0.4977], ["Ga", 0.3333, 0.6667, 0.4977], ["Ga", 0.3333, 0.1667, 0.4977], ["Ga", 0.5, 0.5, 0.4977], ["Ga", 0.6667, 0.8333, 0.4977], ["Ga", 0.5, 0.0, 0.4977], ["Ga", 0.6667, 0.3333, 0.4977], ["Ga", 0.8333, 0.6667, 0.4977], ["Ga", 0.8333, 0.1667, 0.4977], ["N", 0.1667, 0.6667, 0.4837], ["N", 0.3333, 1.0, 0.4837], ["N", 0.1667, 0.1667, 0.4837], ["N", 0.3333, 0.5, 0.4837], ["N", 0.5, 0.8333, 0.4837], ["N", 0.5, 0.3333, 0.4837], ["N", 0.6667, 0.6667, 0.4837], ["N", 0.8333, 1.0, 0.4837], ["N", 0.6667, 0.1667, 0.4837], ["N", 0.8333, 0.5, 0.4837], ["N", 0.0, 0.8333, 0.4837], ["N", 1.0, 0.3333, 0.4837], ["Ga", 0.1667, 0.6667, 0.4411], ["Ga", 0.3333, 1.0, 0.4411], ["Ga", 0.1667, 0.1667, 0.4411], ["Ga", 0.3333, 0.5, 0.4411], ["Ga", 0.5, 0.8333, 0.4411], ["Ga", 0.5, 0.3333, 0.4411], ["Ga", 0.6667, 0.6667, 0.4411], ["Ga", 0.8333, 1.0, 0.4411], ["Ga", 0.6667, 0.1667, 0.4411], ["Ga", 0.8333, 0.5, 0.4411], ["Ga", 0.0, 0.8333, 0.4411], ["Ga", 1.0, 0.3333, 0.4411], ["N", 0.0, 0.5, 0.4272], ["N", 0.1667, 0.8333, 0.4272], ["N", 0.0, 0.0, 0.4272], ["N", 0.1667, 0.3333, 0.4272], ["N", 0.3333, 0.6667, 0.4272], ["N", 0.3333, 0.1667, 0.4272], ["N", 0.5, 0.5, 0.4272], ["N", 0.6667, 0.8333, 0.4272], ["N", 0.5, 0.0, 0.4272], ["N", 0.6667, 0.3333, 0.4272], ["N", 0.8333, 0.6667, 0.4272], ["N", 0.8333, 0.1667, 0.4272], ["Ga", 0.0, 0.5, 0.3846], ["Ga", 0.1667, 0.8333, 0.3846], ["Ga", 0.0, 0.0, 0.3846], ["Ga", 0.1667, 0.3333, 0.3846], ["Ga", 0.3333, 0.6667, 0.3846], ["Ga", 0.3333, 0.1667, 0.3846], ["Ga", 0.5, 0.5, 0.3846], ["Ga", 0.6667, 0.8333, 0.3846], ["Ga", 0.5, 0.0, 0.3846], ["Ga", 0.6667, 0.3333, 0.3846], ["Ga", 0.8333, 0.6667, 0.3846], ["Ga", 0.8333, 0.1667, 0.3846], ["N", 0.1667, 0.6667, 0.3707], ["N", 0.3333, 1.0, 0.3707], ["N", 0.1667, 0.1667, 0.3707], ["N", 0.3333, 0.5, 0.3707], ["N", 0.5, 0.8333, 0.3707], ["N", 0.5, 0.3333, 0.3707], ["N", 0.6667, 0.6667, 0.3707], ["N", 0.8333, 1.0, 0.3707], ["N", 0.6667, 0.1667, 0.3707], ["N", 0.8333, 0.5, 0.3707], ["N", 0.0, 0.8333, 0.3707], ["N", 1.0, 0.3333, 0.3707], ["H", 0.3333, 1.0, 0.3485], ["H", 0.1667, 0.1667, 0.3485], ["H", 0.3333, 0.5, 0.3485], ["H", 0.5, 0.8333, 0.3485], ["H", 0.6667, 0.6667, 0.3485], ["H", 0.6667, 0.1667, 0.3485], ["H", 0.8333, 0.5, 0.3485], ["H", 0.0, 0.8333, 0.3485], ["H", 1.0, 0.3333, 0.3485], ["Ga", 0.9967, 0.4923, 0.0011], ["Ga", 0.1726, 0.8396, 0.0009], ["Ga", 0.9981, 0.9939, 0.0012], ["Ga", 0.1674, 0.3351, 0.0011], ["Ga", 0.3389, 0.6702, 0.0017], ["Ga", 0.3381, 0.1643, 0.9992], ["Ga", 0.5002, 0.4959, 0.0018], ["Ga", 0.6705, 0.8352, 0.0006], ["Ga", 0.5006, 0.9993, 0.001], ["Ga", 0.6698, 0.3389, 0.9997], ["Ga", 0.8406, 0.6626, 0.0001], ["Ga", 0.8386, 0.1643, 0.0006], ["N", 0.167, 0.6657, 0.012], ["N", 0.338, 0.0022, 0.0154], ["N", 0.1689, 0.1655, 0.0116], ["N", 0.335, 0.5008, 0.0149], ["N", 0.5046, 0.835, 0.0151], ["N", 0.5003, 0.3305, 0.0149], ["N", 0.6708, 0.6656, 0.0119], ["N", 0.8346, 0.998, 0.0153], ["N", 0.6705, 0.1688, 0.0118], ["N", 0.8351, 0.4978, 0.0156], ["N", 0.0023, 0.8307, 0.0153], ["N", 0.0017, 0.3301, 0.0156], ["Ga", 0.1663, 0.6666, 0.0561], ["Ga", 0.334, 0.0006, 0.0572], ["Ga", 0.1674, 0.1665, 0.0559], ["Ga", 0.3334, 0.5, 0.0571], ["Ga", 0.5009, 0.8339, 0.0571], ["Ga", 0.5001, 0.3324, 0.0568], ["Ga", 0.6678, 0.6669, 0.056], ["Ga", 0.8335, 0.9998, 0.0571], ["Ga", 0.6674, 0.1675, 0.0558], ["Ga", 0.8333, 0.4997, 0.0572], ["Ga", 0.0001, 0.8326, 0.057], ["Ga", 0.0001, 0.3329, 0.0573], ["N", 0.0, 0.5, 0.0705], ["N", 0.1667, 0.8333, 0.0705], ["N", 0.0, 0.0, 0.0705], ["N", 0.1667, 0.3333, 0.0705], ["N", 0.3333, 0.6667, 0.0705], ["N", 0.3333, 0.1667, 0.0705], ["N", 0.5, 0.5, 0.0705], ["N", 0.6667, 0.8333, 0.0705], ["N", 0.5, 0.0, 0.0705], ["N", 0.6667, 0.3333, 0.0705], ["N", 0.8333, 0.6667, 0.0705], ["N", 0.8333, 0.1667, 0.0705], ["Ga", 0.0, 0.5, 0.1131], ["Ga", 0.1667, 0.8333, 0.1131], ["Ga", 0.0, 0.0, 0.1131], ["Ga", 0.1667, 0.3333, 0.1131], ["Ga", 0.3333, 0.6667, 0.1131], ["Ga", 0.3333, 0.1667, 0.1131], ["Ga", 0.5, 0.5, 0.1131], ["Ga", 0.6667, 0.8333, 0.1131], ["Ga", 0.5, 0.0, 0.1131], ["Ga", 0.6667, 0.3333, 0.1131], ["Ga", 0.8333, 0.6667, 0.1131], ["Ga", 0.8333, 0.1667, 0.1131], ["N", 0.1667, 0.6667, 0.127], ["N", 0.3333, 1.0, 0.127], ["N", 0.1667, 0.1667, 0.127], ["N", 0.3333, 0.5, 0.127], ["N", 0.5, 0.8333, 0.127], ["N", 0.5, 0.3333, 0.127], ["N", 0.6667, 0.6667, 0.127], ["N", 0.8333, 1.0, 0.127], ["N", 0.6667, 0.1667, 0.127], ["N", 0.8333, 0.5, 0.127], ["N", 0.0, 0.8333, 0.127], ["N", 1.0, 0.3333, 0.127], ["Ga", 0.1667, 0.6667, 0.1696], ["Ga", 0.3333, 1.0, 0.1696], ["Ga", 0.1667, 0.1667, 0.1696], ["Ga", 0.3333, 0.5, 0.1696], ["Ga", 0.5, 0.8333, 0.1696], ["Ga", 0.5, 0.3333, 0.1696], ["Ga", 0.6667, 0.6667, 0.1696], ["Ga", 0.8333, 1.0, 0.1696], ["Ga", 0.6667, 0.1667, 0.1696], ["Ga", 0.8333, 0.5, 0.1696], ["Ga", 0.0, 0.8333, 0.1696], ["Ga", 1.0, 0.3333, 0.1696], ["N", 0.0, 0.5, 0.1835], ["N", 0.1667, 0.8333, 0.1835], ["N", 0.0, 0.0, 0.1835], ["N", 0.1667, 0.3333, 0.1835], ["N", 0.3333, 0.6667, 0.1835], ["N", 0.3333, 0.1667, 0.1835], ["N", 0.5, 0.5, 0.1835], ["N", 0.6667, 0.8333, 0.1835], ["N", 0.5, 0.0, 0.1835], ["N", 0.6667, 0.3333, 0.1835], ["N", 0.8333, 0.6667, 0.1835], ["N", 0.8333, 0.1667, 0.1835], ["Ga", 0.0, 0.5, 0.2261], ["Ga", 0.1667, 0.8333, 0.2261], ["Ga", 0.0, 0.0, 0.2261], ["Ga", 0.1667, 0.3333, 0.2261], ["Ga", 0.3333, 0.6667, 0.2261], ["Ga", 0.3333, 0.1667, 0.2261], ["Ga", 0.5, 0.5, 0.2261], ["Ga", 0.6667, 0.8333, 0.2261], ["Ga", 0.5, 0.0, 0.2261], ["Ga", 0.6667, 0.3333, 0.2261], ["Ga", 0.8333, 0.6667, 0.2261], ["Ga", 0.8333, 0.1667, 0.2261], ["N", 0.1667, 0.6667, 0.2401], ["N", 0.3333, 1.0, 0.2401], ["N", 0.1667, 0.1667, 0.2401], ["N", 0.3333, 0.5, 0.2401], ["N", 0.5, 0.8333, 0.2401], ["N", 0.5, 0.3333, 0.2401], ["N", 0.6667, 0.6667, 0.2401], ["N", 0.8333, 1.0, 0.2401], ["N", 0.6667, 0.1667, 0.2401], ["N", 0.8333, 0.5, 0.2401], ["N", 0.0, 0.8333, 0.2401], ["N", 1.0, 0.3333, 0.2401], ["H", 0.3333, 1.0, 0.2623], ["H", 0.1667, 0.1667, 0.2623], ["H", 0.3333, 0.5, 0.2623], ["H", 0.5, 0.8333, 0.2623], ["H", 0.6667, 0.6667, 0.2623], ["H", 0.6667, 0.1667, 0.2623], ["H", 0.8333, 0.5, 0.2623], ["H", 0.0, 0.8333, 0.2623], ["H", 1.0, 0.3333, 0.2623], ["O", 0.5246, 0.8644, 0.9086], ["Ga", 0.0293, 0.613, 0.7761], ["Al", 0.7168, 0.2736, 0.8248], ["Al", 0.8643, 0.2138, 0.6978], ["O", 0.7432, 0.1294, 0.8294], ["Al", 0.5396, 0.9211, 0.7283], ["Al", 0.7126, 0.7673, 0.7346], ["O", 0.0834, 0.0105, 0.8651], ["O", 0.6858, 0.6738, 0.8102], ["Al", 0.8648, 0.0861, 0.7541], ["Al", 0.1221, 0.6515, 0.6708], ["Al", 0.5992, 0.2721, 0.8931], ["O", 0.6689, 0.8699, 0.9604], ["Al", 0.179, 0.1219, 0.6663], ["O", 0.2288, 0.9454, 0.8273], ["Al", 0.1009, 0.3625, 0.8473], ["Al", 0.3584, 0.6054, 0.879], ["O", 0.2202, 0.2254, 0.6986], ["O", 0.2721, 0.8781, 0.913], ["O", 0.476, 0.8825, 0.8103], ["O", 0.8983, 0.6579, 0.9616], ["O", 0.6597, 0.8124, 0.6498], ["O", 0.1848, 0.2139, 0.9067], ["O", 0.9755, 0.5098, 0.6523], ["O", 0.024, 0.0903, 0.7423], ["O", 0.0687, 0.7422, 0.8635], ["Al", 0.0136, 0.8294, 0.9473], ["Ga", 0.5263, 0.3548, 0.6667], ["O", 0.1459, 0.8017, 0.65], ["O", 0.4589, 0.3867, 0.7886], ["Al", 0.8691, 0.7641, 0.8156], ["Al", 0.3351, 0.5088, 0.9485], ["O", 0.52, 0.2148, 0.6904], ["O", 0.9755, 0.6968, 0.8061], ["O", 0.3983, 0.579, 0.7955], ["O", 0.3189, 0.5028, 0.7019], ["O", 0.9355, 0.4209, 0.9638], ["Al", 0.9825, 0.8351, 0.876], ["Al", 0.4565, 0.2252, 0.7799], ["O", 0.0052, 0.8004, 0.9112], ["O", 0.8433, 0.375, 0.7964], ["O", 0.9724, 0.6688, 0.691], ["O", 0.8472, 0.2267, 0.7415], ["O", 0.8745, 0.5421, 0.7481], ["O", 0.806, 0.1844, 0.6563], ["O", 0.4875, 0.1054, 0.9095], ["Al", 0.8735, 0.0637, 0.8253], ["O", 0.0074, 0.5626, 0.9148], ["O", 0.9574, 0.9488, 0.8136], ["O", 0.3635, 0.0223, 0.78], ["O", 0.6025, 0.2647, 0.7516], ["O", 0.514, 0.0107, 0.6499], ["Al", 0.4097, 0.01, 0.8172], ["O", 0.1964, 0.6384, 0.7052], ["O", 0.1827, 0.9, 0.9629], ["O", 0.3639, 0.5195, 0.9121], ["O", 0.451, 0.4549, 0.9622], ["Al", 0.206, 0.2155, 0.7372], ["Al", 0.4696, 0.1661, 0.7254], ["O", 0.3817, 0.676, 0.9617], ["O", 0.9701, 0.2881, 0.9075], ["O", 0.5191, 0.512, 0.65], ["O", 0.8877, 0.1545, 0.9618], ["O", 0.0509, 0.3443, 0.7024], ["O", 0.6775, 0.3359, 0.6488], ["O", 0.7009, 0.3166, 0.8613], ["Al", 0.0109, 0.8263, 0.6644], ["O", 0.476, 0.9919, 0.8558], ["O", 0.2791, 0.7064, 0.88], ["O", 0.6005, 0.6209, 0.751], ["O", 0.7289, 0.7799, 0.6966], ["Ga", 0.9063, 0.3973, 0.8882], ["Al", 0.3556, 0.0123, 0.9399], ["Al", 0.0312, 0.1192, 0.8867], ["Al", 0.9626, 0.9689, 0.7132], ["O", 0.5127, 0.8048, 0.6993], ["O", 0.7054, 0.9253, 0.7454], ["Al", 0.6808, 0.6593, 0.6668], ["Ga", 0.9828, 0.3368, 0.787], ["Al", 0.1369, 0.0451, 0.827], ["O", 0.83, 0.7429, 0.8551], ["O", 0.9519, 0.9356, 0.9627], ["O", 0.2224, 0.3652, 0.7543], ["O", 0.3458, 0.1901, 0.7452], ["Al", 0.1307, 0.7584, 0.8283], ["O", 0.6853, 0.5137, 0.6858], ["O", 0.3485, 0.199, 0.6495], ["O", 0.4191, 0.988, 0.7255], ["O", 0.1373, 0.385, 0.8101], ["O", 0.5378, 0.196, 0.8124], ["O", 0.9971, 0.1775, 0.8523], ["O", 0.2819, 0.6486, 0.6532], ["Al", 0.5039, 0.3433, 0.9448], ["O", 0.8065, 0.3514, 0.7012], ["O", 0.005, 0.4426, 0.8551], ["Al", 0.6691, 0.732, 0.8467], ["Al", 0.9966, 0.3189, 0.9442], ["O", 0.2307, 0.1996, 0.8083], ["Al", 0.6282, 0.1569, 0.6696], ["O", 0.2014, 0.6907, 0.8028], ["Al", 0.602, 0.9649, 0.8379], ["O", 0.8765, 0.0466, 0.6947], ["O", 0.0485, 0.9874, 0.6445], ["Al", 0.8238, 0.4804, 0.6752], ["O", 0.0879, 0.9545, 0.6932], ["Al", 0.8559, 0.4963, 0.9411], ["Al", 0.2803, 0.3713, 0.7931], ["O", 0.1201, 0.7748, 0.7502], ["Al", 0.5492, 0.5685, 0.7853], ["O", 0.8433, 0.7073, 0.6476], ["Al", 0.1924, 0.3558, 0.6831], ["O", 0.4626, 0.96, 0.9617], ["Ga", 0.84, 0.9884, 0.9413], ["O", 0.3987, 0.796, 0.7558], ["O", 0.7569, 0.3728, 0.9135], ["O", 0.1527, 0.2771, 0.6496], ["Al", 0.3559, 0.666, 0.6884], ["O", 0.1666, 0.3853, 0.9614], ["O", 0.723, 0.9081, 0.8406], ["Al", 0.1688, 0.4757, 0.7288], ["O", 0.4877, 0.3496, 0.9057], ["Al", 0.1346, 0.718, 0.8971], ["Al", 0.3017, 0.889, 0.7537], ["Al", 0.3282, 0.3588, 0.8942], ["Al", 0.508, 0.8413, 0.9449], ["Al", 0.6921, 0.9184, 0.6821], ["O", 0.8858, 0.9852, 0.9047], ["O", 0.3869, 0.1727, 0.9593], ["O", 0.0773, 0.4867, 0.7599], ["Al", 0.4232, 0.9231, 0.8911], ["O", 0.6638, 0.0627, 0.7], ["O", 0.6695, 0.4014, 0.9618], ["O", 0.2656, 0.4241, 0.8646], ["O", 0.8935, 0.8141, 0.7365], ["Al", 0.9639, 0.7035, 0.7287], ["Al", 0.3714, 0.7221, 0.7915], ["O", 0.9112, 0.1422, 0.7898], ["O", 0.5143, 0.6612, 0.8625], ["Al", 0.783, 0.354, 0.7412]]}, "structure_after_r2scan": {"lattice_angstrom": [[9.567, 5.524, 0.0], [-9.567, 5.524, 0.0], [0.0, 0.0, 45.942]], "sites_fractional": [["Ga", 0.9946, 0.4997, 0.6117], ["Ga", 0.1659, 0.8318, 0.6097], ["Ga", 0.002, 0.9999, 0.6072], ["Ga", 0.1631, 0.3271, 0.6109], ["Ga", 0.3269, 0.6653, 0.6129], ["Ga", 0.3343, 0.1689, 0.6096], ["Ga", 0.4989, 0.502, 0.6094], ["Ga", 0.6633, 0.8342, 0.6105], ["Ga", 0.4986, 0.0005, 0.6113], ["Ga", 0.6676, 0.3329, 0.6083], ["Ga", 0.833, 0.6718, 0.6076], ["Ga", 0.8291, 0.1702, 0.616], ["N", 0.1629, 0.6631, 0.5968], ["N", 0.3312, 0.9999, 0.5969], ["N", 0.1685, 0.1682, 0.5948], ["N", 0.329, 0.4992, 0.5981], ["N", 0.4938, 0.8297, 0.5974], ["N", 0.501, 0.3357, 0.5961], ["N", 0.6643, 0.6686, 0.5955], ["N", 0.8327, 0.0047, 0.5986], ["N", 0.668, 0.1666, 0.5964], ["N", 0.8324, 0.5028, 0.5962], ["N", 0.0011, 0.8321, 0.5943], ["N", 0.9967, 0.3327, 0.599], ["Ga", 0.1663, 0.6658, 0.5546], ["Ga", 0.3333, 0.0, 0.5545], ["Ga", 0.1676, 0.1675, 0.5534], ["Ga", 0.3322, 0.5003, 0.555], ["Ga", 0.4985, 0.8325, 0.5549], ["Ga", 0.5002, 0.3336, 0.5539], ["Ga", 0.6662, 0.6672, 0.5537], ["Ga", 0.8326, 0.0017, 0.5552], ["Ga", 0.6675, 0.166, 0.5545], ["Ga", 0.8339, 0.5005, 0.5539], ["Ga", 0.0008, 0.8331, 0.553], ["Ga", 0.9986, 0.3324, 0.5556], ["N", 0.0, 0.5, 0.5403], ["N", 0.1667, 0.8333, 0.5403], ["N", 0.0, 0.0, 0.5403], ["N", 0.1667, 0.3333, 0.5403], ["N", 0.3333, 0.6667, 0.5403], ["N", 0.3333, 0.1667, 0.5403], ["N", 0.5, 0.5, 0.5403], ["N", 0.6667, 0.8333, 0.5403], ["N", 0.5, 0.0, 0.5403], ["N", 0.6667, 0.3333, 0.5403], ["N", 0.8333, 0.6667, 0.5403], ["N", 0.8333, 0.1667, 0.5403], ["Ga", 0.0, 0.5, 0.4977], ["Ga", 0.1667, 0.8333, 0.4977], ["Ga", 0.0, 0.0, 0.4977], ["Ga", 0.1667, 0.3333, 0.4977], ["Ga", 0.3333, 0.6667, 0.4977], ["Ga", 0.3333, 0.1667, 0.4977], ["Ga", 0.5, 0.5, 0.4977], ["Ga", 0.6667, 0.8333, 0.4977], ["Ga", 0.5, 0.0, 0.4977], ["Ga", 0.6667, 0.3333, 0.4977], ["Ga", 0.8333, 0.6667, 0.4977], ["Ga", 0.8333, 0.1667, 0.4977], ["N", 0.1667, 0.6667, 0.4837], ["N", 0.3333, 1.0, 0.4837], ["N", 0.1667, 0.1667, 0.4837], ["N", 0.3333, 0.5, 0.4837], ["N", 0.5, 0.8333, 0.4837], ["N", 0.5, 0.3333, 0.4837], ["N", 0.6667, 0.6667, 0.4837], ["N", 0.8333, 1.0, 0.4837], ["N", 0.6667, 0.1667, 0.4837], ["N", 0.8333, 0.5, 0.4837], ["N", 0.0, 0.8333, 0.4837], ["N", 1.0, 0.3333, 0.4837], ["Ga", 0.1667, 0.6667, 0.4411], ["Ga", 0.3333, 1.0, 0.4411], ["Ga", 0.1667, 0.1667, 0.4411], ["Ga", 0.3333, 0.5, 0.4411], ["Ga", 0.5, 0.8333, 0.4411], ["Ga", 0.5, 0.3333, 0.4411], ["Ga", 0.6667, 0.6667, 0.4411], ["Ga", 0.8333, 1.0, 0.4411], ["Ga", 0.6667, 0.1667, 0.4411], ["Ga", 0.8333, 0.5, 0.4411], ["Ga", 0.0, 0.8333, 0.4411], ["Ga", 1.0, 0.3333, 0.4411], ["N", 0.0, 0.5, 0.4272], ["N", 0.1667, 0.8333, 0.4272], ["N", 0.0, 0.0, 0.4272], ["N", 0.1667, 0.3333, 0.4272], ["N", 0.3333, 0.6667, 0.4272], ["N", 0.3333, 0.1667, 0.4272], ["N", 0.5, 0.5, 0.4272], ["N", 0.6667, 0.8333, 0.4272], ["N", 0.5, 0.0, 0.4272], ["N", 0.6667, 0.3333, 0.4272], ["N", 0.8333, 0.6667, 0.4272], ["N", 0.8333, 0.1667, 0.4272], ["Ga", 0.0, 0.5, 0.3846], ["Ga", 0.1667, 0.8333, 0.3846], ["Ga", 0.0, 0.0, 0.3846], ["Ga", 0.1667, 0.3333, 0.3846], ["Ga", 0.3333, 0.6667, 0.3846], ["Ga", 0.3333, 0.1667, 0.3846], ["Ga", 0.5, 0.5, 0.3846], ["Ga", 0.6667, 0.8333, 0.3846], ["Ga", 0.5, 0.0, 0.3846], ["Ga", 0.6667, 0.3333, 0.3846], ["Ga", 0.8333, 0.6667, 0.3846], ["Ga", 0.8333, 0.1667, 0.3846], ["N", 0.1667, 0.6667, 0.3707], ["N", 0.3333, 1.0, 0.3707], ["N", 0.1667, 0.1667, 0.3707], ["N", 0.3333, 0.5, 0.3707], ["N", 0.5, 0.8333, 0.3707], ["N", 0.5, 0.3333, 0.3707], ["N", 0.6667, 0.6667, 0.3707], ["N", 0.8333, 1.0, 0.3707], ["N", 0.6667, 0.1667, 0.3707], ["N", 0.8333, 0.5, 0.3707], ["N", 0.0, 0.8333, 0.3707], ["N", 1.0, 0.3333, 0.3707], ["H", 0.3333, 1.0, 0.3485], ["H", 0.1667, 0.1667, 0.3485], ["H", 0.3333, 0.5, 0.3485], ["H", 0.5, 0.8333, 0.3485], ["H", 0.6667, 0.6667, 0.3485], ["H", 0.6667, 0.1667, 0.3485], ["H", 0.8333, 0.5, 0.3485], ["H", 0.0, 0.8333, 0.3485], ["H", 1.0, 0.3333, 0.3485], ["Ga", 0.9959, 0.4933, 0.0009], ["Ga", 0.1717, 0.8407, 0.0006], ["Ga", 0.9977, 0.9953, 0.0008], ["Ga", 0.1664, 0.336, 0.0007], ["Ga", 0.3385, 0.6709, 0.0015], ["Ga", 0.3378, 0.1651, 0.999], ["Ga", 0.4994, 0.4961, 0.0014], ["Ga", 0.6704, 0.8365, 0.0003], ["Ga", 0.4997, 0.9998, 0.0008], ["Ga", 0.6694, 0.3402, 0.9995], ["Ga", 0.8398, 0.6635, 0.9999], ["Ga", 0.8381, 0.1654, 0.0002], ["N", 0.1668, 0.6668, 0.012], ["N", 0.3373, 0.003, 0.0154], ["N", 0.1687, 0.1668, 0.0116], ["N", 0.3346, 0.5015, 0.0147], ["N", 0.5042, 0.8356, 0.015], ["N", 0.4997, 0.3313, 0.0149], ["N", 0.6699, 0.6663, 0.0119], ["N", 0.8345, 0.9992, 0.0152], ["N", 0.67, 0.1696, 0.0117], ["N", 0.8348, 0.4991, 0.0155], ["N", 0.0017, 0.832, 0.0151], ["N", 0.0012, 0.3312, 0.0155], ["Ga", 0.1662, 0.6667, 0.0559], ["Ga", 0.3339, 0.0007, 0.057], ["Ga", 0.1673, 0.1667, 0.0557], ["Ga", 0.3333, 0.5, 0.0569], ["Ga", 0.5009, 0.834, 0.057], ["Ga", 0.4999, 0.3325, 0.0567], ["Ga", 0.6677, 0.6669, 0.0559], ["Ga", 0.8335, 0.0, 0.057], ["Ga", 0.6674, 0.1676, 0.0556], ["Ga", 0.8332, 0.4998, 0.057], ["Ga", 0.0, 0.8329, 0.0568], ["Ga", 0.0, 0.3329, 0.0571], ["N", 0.0, 0.5, 0.0705], ["N", 0.1667, 0.8333, 0.0705], ["N", 0.0, 0.0, 0.0705], ["N", 0.1667, 0.3333, 0.0705], ["N", 0.3333, 0.6667, 0.0705], ["N", 0.3333, 0.1667, 0.0705], ["N", 0.5, 0.5, 0.0705], ["N", 0.6667, 0.8333, 0.0705], ["N", 0.5, 0.0, 0.0705], ["N", 0.6667, 0.3333, 0.0705], ["N", 0.8333, 0.6667, 0.0705], ["N", 0.8333, 0.1667, 0.0705], ["Ga", 0.0, 0.5, 0.1131], ["Ga", 0.1667, 0.8333, 0.1131], ["Ga", 0.0, 0.0, 0.1131], ["Ga", 0.1667, 0.3333, 0.1131], ["Ga", 0.3333, 0.6667, 0.1131], ["Ga", 0.3333, 0.1667, 0.1131], ["Ga", 0.5, 0.5, 0.1131], ["Ga", 0.6667, 0.8333, 0.1131], ["Ga", 0.5, 0.0, 0.1131], ["Ga", 0.6667, 0.3333, 0.1131], ["Ga", 0.8333, 0.6667, 0.1131], ["Ga", 0.8333, 0.1667, 0.1131], ["N", 0.1667, 0.6667, 0.127], ["N", 0.3333, 1.0, 0.127], ["N", 0.1667, 0.1667, 0.127], ["N", 0.3333, 0.5, 0.127], ["N", 0.5, 0.8333, 0.127], ["N", 0.5, 0.3333, 0.127], ["N", 0.6667, 0.6667, 0.127], ["N", 0.8333, 1.0, 0.127], ["N", 0.6667, 0.1667, 0.127], ["N", 0.8333, 0.5, 0.127], ["N", 0.0, 0.8333, 0.127], ["N", 1.0, 0.3333, 0.127], ["Ga", 0.1667, 0.6667, 0.1696], ["Ga", 0.3333, 1.0, 0.1696], ["Ga", 0.1667, 0.1667, 0.1696], ["Ga", 0.3333, 0.5, 0.1696], ["Ga", 0.5, 0.8333, 0.1696], ["Ga", 0.5, 0.3333, 0.1696], ["Ga", 0.6667, 0.6667, 0.1696], ["Ga", 0.8333, 1.0, 0.1696], ["Ga", 0.6667, 0.1667, 0.1696], ["Ga", 0.8333, 0.5, 0.1696], ["Ga", 0.0, 0.8333, 0.1696], ["Ga", 1.0, 0.3333, 0.1696], ["N", 0.0, 0.5, 0.1835], ["N", 0.1667, 0.8333, 0.1835], ["N", 0.0, 0.0, 0.1835], ["N", 0.1667, 0.3333, 0.1835], ["N", 0.3333, 0.6667, 0.1835], ["N", 0.3333, 0.1667, 0.1835], ["N", 0.5, 0.5, 0.1835], ["N", 0.6667, 0.8333, 0.1835], ["N", 0.5, 0.0, 0.1835], ["N", 0.6667, 0.3333, 0.1835], ["N", 0.8333, 0.6667, 0.1835], ["N", 0.8333, 0.1667, 0.1835], ["Ga", 0.0, 0.5, 0.2261], ["Ga", 0.1667, 0.8333, 0.2261], ["Ga", 0.0, 0.0, 0.2261], ["Ga", 0.1667, 0.3333, 0.2261], ["Ga", 0.3333, 0.6667, 0.2261], ["Ga", 0.3333, 0.1667, 0.2261], ["Ga", 0.5, 0.5, 0.2261], ["Ga", 0.6667, 0.8333, 0.2261], ["Ga", 0.5, 0.0, 0.2261], ["Ga", 0.6667, 0.3333, 0.2261], ["Ga", 0.8333, 0.6667, 0.2261], ["Ga", 0.8333, 0.1667, 0.2261], ["N", 0.1667, 0.6667, 0.2401], ["N", 0.3333, 1.0, 0.2401], ["N", 0.1667, 0.1667, 0.2401], ["N", 0.3333, 0.5, 0.2401], ["N", 0.5, 0.8333, 0.2401], ["N", 0.5, 0.3333, 0.2401], ["N", 0.6667, 0.6667, 0.2401], ["N", 0.8333, 1.0, 0.2401], ["N", 0.6667, 0.1667, 0.2401], ["N", 0.8333, 0.5, 0.2401], ["N", 0.0, 0.8333, 0.2401], ["N", 1.0, 0.3333, 0.2401], ["H", 0.3333, 1.0, 0.2623], ["H", 0.1667, 0.1667, 0.2623], ["H", 0.3333, 0.5, 0.2623], ["H", 0.5, 0.8333, 0.2623], ["H", 0.6667, 0.6667, 0.2623], ["H", 0.6667, 0.1667, 0.2623], ["H", 0.8333, 0.5, 0.2623], ["H", 0.0, 0.8333, 0.2623], ["H", 1.0, 0.3333, 0.2623], ["O", 0.5256, 0.8665, 0.9088], ["Ga", 0.026, 0.6095, 0.7764], ["Al", 0.7159, 0.2721, 0.8249], ["Al", 0.8611, 0.2108, 0.6979], ["O", 0.7421, 0.1282, 0.8296], ["Al", 0.5354, 0.9181, 0.7285], ["Al", 0.7095, 0.7634, 0.7349], ["O", 0.0821, 0.0081, 0.8648], ["O", 0.6846, 0.6729, 0.8098], ["Al", 0.8609, 0.0837, 0.7545], ["Al", 0.1193, 0.6494, 0.6709], ["Al", 0.5983, 0.2721, 0.8931], ["O", 0.6685, 0.8714, 0.9603], ["Al", 0.1776, 0.1201, 0.6668], ["O", 0.2267, 0.9421, 0.8272], ["Al", 0.0992, 0.3626, 0.8475], ["Al", 0.3574, 0.6042, 0.8786], ["O", 0.2158, 0.2224, 0.699], ["O", 0.2709, 0.8784, 0.9129], ["O", 0.475, 0.8812, 0.8106], ["O", 0.8971, 0.6608, 0.9615], ["O", 0.6567, 0.8111, 0.6499], ["O", 0.1824, 0.2128, 0.9065], ["O", 0.9724, 0.5089, 0.6522], ["O", 0.0193, 0.0876, 0.7421], ["O", 0.0675, 0.7407, 0.8636], ["Al", 0.0127, 0.8322, 0.947], ["Ga", 0.5241, 0.3541, 0.6674], ["O", 0.142, 0.7981, 0.6498], ["O", 0.4578, 0.3853, 0.7889], ["Al", 0.8676, 0.7629, 0.8154], ["Al", 0.3334, 0.5087, 0.9482], ["O", 0.5169, 0.2132, 0.6908], ["O", 0.9736, 0.6949, 0.8062], ["O", 0.3964, 0.5774, 0.7955], ["O", 0.3157, 0.4995, 0.7019], ["O", 0.935, 0.4243, 0.9636], ["Al", 0.9811, 0.8329, 0.8757], ["Al", 0.4547, 0.2236, 0.7803], ["O", 0.0015, 0.8024, 0.9111], ["O", 0.8428, 0.3739, 0.7969], ["O", 0.9703, 0.6673, 0.6912], ["O", 0.8429, 0.2233, 0.7414], ["O", 0.8723, 0.5389, 0.7478], ["O", 0.8028, 0.1837, 0.6561], ["O", 0.4875, 0.106, 0.9097], ["Al", 0.8721, 0.0625, 0.8254], ["O", 0.0067, 0.5653, 0.9147], ["O", 0.9565, 0.9473, 0.8134], ["O", 0.3637, 0.0212, 0.7801], ["O", 0.5998, 0.262, 0.7517], ["O", 0.5104, 0.0125, 0.6497], ["Al", 0.4083, 0.0088, 0.8173], ["O", 0.1933, 0.6353, 0.7051], ["O", 0.1816, 0.9014, 0.9626], ["O", 0.3616, 0.5184, 0.9119], ["O", 0.4488, 0.4543, 0.962], ["Al", 0.2021, 0.2119, 0.7377], ["Al", 0.4659, 0.1634, 0.7258], ["O", 0.3808, 0.6763, 0.9615], ["O", 0.9649, 0.2913, 0.9074], ["O", 0.5201, 0.5119, 0.6498], ["O", 0.8856, 0.1572, 0.9615], ["O", 0.0475, 0.3416, 0.7028], ["O", 0.674, 0.3351, 0.6489], ["O", 0.703, 0.3159, 0.8617], ["Al", 0.009, 0.8246, 0.6647], ["O", 0.4757, 0.992, 0.8561], ["O", 0.2801, 0.7068, 0.8799], ["O", 0.5952, 0.6162, 0.7507], ["O", 0.7263, 0.7784, 0.6969], ["Ga", 0.9019, 0.3991, 0.8875], ["Al", 0.3548, 0.0129, 0.9397], ["Al", 0.0308, 0.1162, 0.8861], ["Al", 0.958, 0.966, 0.7132], ["O", 0.5087, 0.8023, 0.6993], ["O", 0.7026, 0.9222, 0.7452], ["Al", 0.6791, 0.6585, 0.6671], ["Ga", 0.9818, 0.3352, 0.7874], ["Al", 0.1358, 0.0423, 0.8266], ["O", 0.8286, 0.7416, 0.8549], ["O", 0.9528, 0.9405, 0.9622], ["O", 0.2195, 0.3622, 0.7544], ["O", 0.342, 0.1869, 0.7456], ["Al", 0.1286, 0.755, 0.8283], ["O", 0.6844, 0.5135, 0.686], ["O", 0.3468, 0.1995, 0.6496], ["O", 0.4153, 0.9852, 0.7256], ["O", 0.1364, 0.383, 0.8103], ["O", 0.5364, 0.1953, 0.8129], ["O", 0.9958, 0.1775, 0.8524], ["O", 0.2793, 0.6465, 0.653], ["Al", 0.5036, 0.3439, 0.9445], ["O", 0.8027, 0.3476, 0.701], ["O", 0.0068, 0.4466, 0.8551], ["Al", 0.6673, 0.7302, 0.8464], ["Al", 0.994, 0.3217, 0.9438], ["O", 0.2294, 0.1965, 0.8079], ["Al", 0.6257, 0.1559, 0.67], ["O", 0.2001, 0.6887, 0.8028], ["Al", 0.6012, 0.9641, 0.8381], ["O", 0.8741, 0.0442, 0.694], ["O", 0.0503, 0.9865, 0.6443], ["Al", 0.8215, 0.4786, 0.6756], ["O", 0.0846, 0.9527, 0.6934], ["Al", 0.8564, 0.5004, 0.9408], ["Al", 0.2787, 0.3689, 0.7933], ["O", 0.1179, 0.7724, 0.7503], ["Al", 0.5468, 0.5664, 0.7853], ["O", 0.8414, 0.7079, 0.6476], ["Al", 0.1883, 0.3525, 0.6834], ["O", 0.4609, 0.9598, 0.9617], ["Ga", 0.8388, 0.9915, 0.9407], ["O", 0.3967, 0.7939, 0.7561], ["O", 0.7539, 0.3784, 0.9135], ["O", 0.1509, 0.2762, 0.6497], ["Al", 0.3524, 0.6625, 0.6885], ["O", 0.1643, 0.3862, 0.9611], ["O", 0.7213, 0.906, 0.8401], ["Al", 0.1662, 0.4728, 0.7292], ["O", 0.4852, 0.349, 0.9055], ["Al", 0.1356, 0.7176, 0.8968], ["Al", 0.2996, 0.8869, 0.7541], ["Al", 0.326, 0.3578, 0.894], ["Al", 0.5073, 0.8421, 0.9449], ["Al", 0.6887, 0.9156, 0.6825], ["O", 0.8826, 0.9873, 0.9042], ["O", 0.3866, 0.1735, 0.9592], ["O", 0.0744, 0.4838, 0.7601], ["Al", 0.4231, 0.9233, 0.8912], ["O", 0.6604, 0.0596, 0.6998], ["O", 0.6682, 0.4031, 0.962], ["O", 0.2648, 0.4231, 0.8643], ["O", 0.8905, 0.8108, 0.7365], ["Al", 0.9618, 0.701, 0.729], ["Al", 0.3701, 0.7207, 0.7918], ["O", 0.9092, 0.1403, 0.79], ["O", 0.5139, 0.6592, 0.8627], ["Al", 0.7798, 0.3508, 0.7411]]}, "definitions": "The barrier for holes is the channel's valence edge less the insulator's, and that for electrons is the insulator's conduction edge less the channel's. By our own rule, the glass's valence edge passes over one filled level for every 20 anions, which in oxides usually puts it 0.2 to 0.7 eV under the highest, and with nitrogen can put it further. Its conduction edge passes over up to as many empty levels that are spread over fewer than ten atoms.", "run_times": ["r²SCAN and HSE06 on the channel's crystal (4 atoms): 11 s on 16 vCPUs (Intel Xeon).", "melt, quench and vibrations of the glass with PET-MAD, 6 runs (125 atoms): 2,882 to 3,469 s each on 4 vCPUs (AMD EPYC).", "r²SCAN relaxation of the glass in the DFT code, 6 runs (125 atoms): 82 to 259 s each on 16 vCPUs (AMD EPYC).", "levels of the glass in the DFT code, once with HSE06 and twice with dielectric-dependent PBE0, 6 runs (125 atoms): 186 to 327 s each on 16 vCPUs (AMD EPYC).", "melt and quench of the insulator on the channel with PET-MAD, 10 runs (307 atoms): 750 to 2,864 s each on 16 vCPUs (AMD EPYC, Intel Xeon).", "r²SCAN relaxation of the stack in the DFT code, 10 runs (397 atoms): 287 to 621 s each on 16 vCPUs (AMD EPYC, Intel Xeon)."]}